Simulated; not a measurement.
{"formula": "C16H14Cu2I2S2", "space_group": "P-1", "property": "Bader charges", "method": {"name": "r²SCAN+rVV10, with Bader's analysis of the density", "program": "our DFT code", "known_error": "In our tests on over 100 crystals, our DFT code's and VASP's mean charges of an element differed by 0.01 e in the median, and by about 0.3 e at most, in perchlorates, where our DFT code's match a calculation with all the electrons."}, "notes": ["Sites are numbered by element in the order of the structure's list, and are given only where an element's atoms differ by 0.05 e or more.", "A Bader charge is not an oxidation state: in a salt it's usually smaller, and in an alloy it also counts how the atoms share the space.", "Our own script averages the atoms' charges, and gives any maximum of the density on a bond between two like atoms of a non-metal or metalloid to those atoms.", "The values leave out spin–orbit coupling.", "The remaining notes are on the crystal's structure and ground state.", "r²SCAN binds monovalent Cu in halides too weakly against divalent Cu and the metal, by 0.3 to 0.5 eV for each Cu atom in our tests against measurement. So it makes the real CuCl, CuBr and CuI unstable, and halides with less Cu too stable.", "r²SCAN+rVV10 puts Cu's and Ag's filled d levels too high, so such a compound's gap is typically 0.6 to 1.1 eV too narrow, and can close."], "caution": "The crystal's structure or ground state is in some doubt; see the notes after the results.", "values": {"mean_charges_e": {"Cu": 0.4, "C": -0.06, "H": 0.07, "S": 0.06, "I": -0.43}, "charges_of_unlike_sites_e": {"C1": -0.17, "C2": 0.0, "C3": -0.03, "C4": -0.03, "C5": -0.18, "C6": -0.03, "C7": -0.04, "C8": -0.01, "C9": -0.03, "C10": -0.01, "C11": -0.03, "C12": -0.2, "C13": -0.03, "C14": -0.03, "C15": -0.01, "C16": -0.18, "H1": 0.06, "H2": 0.11, "H3": 0.07, "H4": 0.05, "H5": 0.05, "H6": 0.08, "H7": 0.05, "H8": 0.09, "H9": 0.06, "H10": 0.05, "H11": 0.08, "H12": 0.04, "H13": 0.12, "H14": 0.06}, "mean_basin_volumes_Å3": {"Cu": 14.7, "C": 11.3, "H": 6.5, "S": 21.5, "I": 43.4}}, "structure": {"cell": {"a": 7.207, "b": 12.158, "c": 12.431, "alpha": 116.9, "beta": 106.69, "gamma": 95.01}, "sites": [["Cu", "2i", 0.0913, 0.4863, 0.0974], ["Cu", "2i", 0.399, 0.3866, 0.9472], ["C", "2i", 0.0094, 0.5152, 0.4615], ["C", "2i", 0.0334, 0.5485, 0.3679], ["C", "2i", 0.0495, 0.1819, 0.1606], ["C", "2i", 0.0913, 0.8996, 0.6173], ["C", "2i", 0.1251, 0.3139, 0.2385], ["C", "2i", 0.1282, 0.8957, 0.5121], ["C", "2i", 0.1664, 0.102, 0.1784], ["C", "2i", 0.2058, 0.997, 0.7426], ["C", "2i", 0.2807, 0.9897, 0.5327], ["C", "2i", 0.3168, 0.3654, 0.3339], ["C", "2i", 0.357, 0.1527, 0.2743], ["C", "2i", 0.3609, 0.0896, 0.7631], ["C", "2i", 0.3984, 0.0863, 0.6575], ["C", "2i", 0.4312, 0.2843, 0.3513], ["C", "2i", 0.4491, 0.1718, 0.028], ["C", "2i", 0.4855, 0.0515, 0.011], ["H", "2i", -0.0289, 0.828, 0.6028], ["H", "2i", 0.0712, 0.3967, 0.651], ["H", "2i", 0.1012, 0.8572, 0.9119], ["H", "2i", 0.0354, 0.8224, 0.4141], ["H", "2i", 0.108, -0.0007, 0.1185], ["H", "2i", 0.1843, 0.6048, 0.3982], ["H", "2i", 0.1747, 0.9983, 0.8229], ["H", "2i", 0.2928, 0.1738, 0.0145], ["H", "2i", 0.3071, -0.0113, 0.4507], ["H", "2i", 0.378, 0.4676, 0.3933], ["H", "2i", 0.4477, 0.0904, 0.2883], ["H", "2i", 0.4185, 0.6757, 0.5763], ["H", "2i", 0.4584, 0.7487, 0.8755], ["H", "2i", 0.5183, 0.1589, 0.6735], ["S", "2i", 0.0301, 0.5909, 0.7942], ["S", "2i", 0.4788, 0.7858, 0.0806], ["I", "2i", -0.0025, 0.7012, 0.1398], ["I", "2i", 0.5052, 0.459, 0.8011]], "relaxed_in": "r²SCAN+rVV10", "starting_structure": "a measured one from the Crystallography Open Database"}, "ground_state": {"method": "r²SCAN+rVV10", "program": "our DFT code", "energy_above_hull_meV_per_atom": 194, "magnetic_order": "none"}, "notes_on_the_results": {"notes": ["The basins leave out 4% of the cell, where the density is under 0.001 electrons per bohr³.", "The remaining notes are on the crystal's structure and ground state.", "Its volume ends 5% smaller than in the measured structure from which it began."]}, "run_times": {"this_property": ["Our DFT code, r²SCAN+rVV10 single point with Bader charges (72 atoms, 45 k-points): 1.8 min on 16 vCPUs (Intel Xeon)."]}}